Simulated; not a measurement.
{"formula": "Np(BH4)3", "space_group": "Fm-3c", "property": "refractive index and optical absorption", "method": {"name": "r²SCAN by independent particles, moved to HSE06's gap, without excitons, local fields, phonons or spin–orbit coupling", "program": "dft", "known_error": "We have no test on magnets, and in our tests on 54 other crystals with direct gaps over 1.2 eV, it missed the refractive index measured below the gap by 3% on average."}, "notes": ["In a magnet one shift for all transitions is crude, and those within an ion's own shell, which colour many such crystals, are missing. With Np, spin–orbit coupling could lower the edge by anything from almost nothing to about 1.2 eV, and no value from this spectrum is corrected for that. If p, d or f levels of Np form a band edge, spin–orbit coupling mixes them, which can brighten a weak or forbidden transition, though not one that parity forbids. r²SCAN misplaces the f levels of Np, so the transitions from or to them are unreliable.", "Spin–orbit coupling, which is left out, splits a partly filled f shell, and may change the gap and this spectrum markedly.", "The onsets share the error of HSE06's gap. We have no test on such magnets, and in our tests on four magnetic dioxides of actinides HSE06 missed the measured gap by 0.3 eV on average.", "Coordinates of k are in the reciprocal axes of the conventional cell.", "The remaining notes are on the crystal's structure and ground state.", "A partly filled 5f shell has several states in r²SCAN, and a calculation can end in one that is up to 0.1 eV per atom above the lowest, with another gap and another ranking of the magnetic orders.", "The ground state's moments on neptunium are the spins alone, without the orbital moments that spin–orbit coupling brings. The real moments on neptunium, and their order, may be quite different, or they may vanish.", "r²SCAN puts the filled 5f levels of neptunium too high and the empty ones too low, so the real gap may be much wider than r²SCAN's.", "With spin–orbit coupling a gap in r²SCAN is usually too narrow, so it needn't be nearer the real one than the gap without.", "r²SCAN can choose the wrong magnetic order, or give one to a crystal that really has none."], "structure": {"cell": {"a": 11.307}, "sites": [["Np", "8b", 0, 0, 0], ["B", "24c", 0.25, 0, 0], ["H", "96i", 0, 0.0902, 0.1895]], "relaxed_in": "r²SCAN", "starting_structure": "a calculated one from the Alexandria database"}, "values": {"refractive_index_at_long_wavelengths": 1.64, "electronic_permittivity": 2.69, "refractive_index_at_589_nm": 1.68, "abbe_number": 21, "onset_of_direct_absorption_at_1_per_μm_eV": 3.55, "onset_above_band_gap_eV": 0.07, "onset_of_direct_absorption_at_10_per_μm_eV": 3.59, "direct_absorption_at_589_nm_per_μm": 0, "efficiency_of_an_ideal_solar_cell_0.5_μm_thick_by_direct_absorption_percent": 1.2}, "ground_state": {"method": "r²SCAN", "program": "dft", "energy_above_hull_meV_per_atom": 0, "magnetic_order": "ferromagnetic"}, "notes_on_the_results": {"notes": ["Every transition is moved up by 1.32 eV, which makes the least direct gap 3.47 eV, as in HSE06. That is also its band gap.", "The transition across r²SCAN's least direct gap, at a point near k = (0.5, 0.5, 0), is forbidden or nearly so: its Kane energy 2|p|²/m is under 0.01 eV. No transition at that point up to 3.0 eV higher has a mean Kane energy of 1 eV.", "Up to 10 eV, the mean ε₂, smoothed by 0.1 eV, has peaks of 1.5 at 3.7 eV, 0.53 at 5.2 eV, 1.9 at 7.1 eV and 3.4 at 8.4 eV."]}, "run_times": {"this_property": ["HSE06 single point with band energies, 2 runs (32 atoms, 3×3×3 k-mesh, bands at 4 k-points, spin-polarised): 94 s to 1.9 min each on 16 vCPUs.", "PBEsol+U single point, 2 runs (32 atoms, 2×2×2 k-mesh, spin-polarised): 9 to 10 s each on 4 vCPUs (Intel Xeon).", "PBEsol+U search for the lowest filling of the orbitals (32 atoms, 2×2×2 k-mesh, spin-polarised, light settings): 8 s on 4 vCPUs (Intel Xeon).", "r²SCAN single point with independent-particle optics, 2 runs (32 atoms, 128 k-points, spin-polarised): 15 s (1 k-point for the optics, 67 empty bands) and 90 s (108 empty bands, k·p interpolation between the k-points) on 16 vCPUs (AMD EPYC).", "Together these used 85 vCPU-minutes."]}}